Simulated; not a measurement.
{"formula": "C10H6N12O8", "space_group": "P2_1/c", "property": "electric field gradients and quadrupole couplings", "method": {"name": "r²SCAN+rVV10", "program": "dft", "known_error": "In our tests on 74 crystals, 83 quadrupole couplings of various elements lay typically 10% from the measured ones, and within 25% four times in five, though small ones can be far off."}, "notes": ["The gradients are for atoms at rest. Vzz is the tensor's principal value of largest size. A coupling is the size of eQVzz/h, for the isotope's tabulated quadrupole moment Q (Stone, IAEA, INDC(NDS)-0833, 2021). A site's number counts its element's sites in the structure's order.", "Our tests had no ²H, and no ¹⁴N in a molecule. Where water or a CH₃, NH₃ or NH₄ group turns, a measured coupling is an average, and can be far smaller.", "The remaining notes are on the crystal's structure and ground state.", "In a crystal of molecules, the gap in r²SCAN+rVV10 was typically 35 to 45% narrower than by G₀W₀ in our tests."], "caution": "Some of these results are doubtful; see the notes after them.", "values": {"sites": {"C1": {"Vzz_1e21_V_per_m2": 4.08, "asymmetry": 0.39}, "C2": {"Vzz_1e21_V_per_m2": -1.19, "asymmetry": 0.3}, "C3": {"Vzz_1e21_V_per_m2": 1.32, "asymmetry": 0.86}, "C4": {"Vzz_1e21_V_per_m2": 1.64, "asymmetry": 0.41}, "C5": {"Vzz_1e21_V_per_m2": -3.98, "asymmetry": 0.11}, "H1": {"Vzz_1e21_V_per_m2": 2.68, "asymmetry": 0.08, "isotope": "2H", "quadrupole_coupling_size_MHz": 0.186, "highest_NQR_line_MHz": 0.143}, "H2": {"Vzz_1e21_V_per_m2": 2.61, "asymmetry": 0.09, "isotope": "2H", "quadrupole_coupling_size_MHz": 0.18, "highest_NQR_line_MHz": 0.139}, "H3": {"Vzz_1e21_V_per_m2": 2.67, "asymmetry": 0.07, "isotope": "2H", "quadrupole_coupling_size_MHz": 0.185, "highest_NQR_line_MHz": 0.142}, "O1": {"Vzz_1e21_V_per_m2": -20.2, "asymmetry": 1.0, "isotope": "17O", "quadrupole_coupling_size_MHz": 12.5, "highest_NQR_line_MHz": 3.32}, "O2": {"Vzz_1e21_V_per_m2": 16.6, "asymmetry": 0.07, "isotope": "17O", "quadrupole_coupling_size_MHz": 10.3, "highest_NQR_line_MHz": 3.07}, "O3": {"Vzz_1e21_V_per_m2": -20.5, "asymmetry": 0.97, "isotope": "17O", "quadrupole_coupling_size_MHz": 12.7, "highest_NQR_line_MHz": 3.38}, "O4": {"Vzz_1e21_V_per_m2": 19.6, "asymmetry": 0.4, "isotope": "17O", "quadrupole_coupling_size_MHz": 12.1, "highest_NQR_line_MHz": 3.53}, "N1": {"Vzz_1e21_V_per_m2": -13.3, "asymmetry": 0.44, "Vzz_axis": "at 90° to its shortest bond (to N)", "isotope": "14N", "quadrupole_coupling_size_MHz": 6.55, "highest_NQR_line_MHz": 5.63}, "N2": {"Vzz_1e21_V_per_m2": 1.4, "asymmetry": 0.7, "Vzz_axis": "at 63° to its shortest bond (to O)", "isotope": "14N", "quadrupole_coupling_size_MHz": 0.692, "highest_NQR_line_MHz": 0.639}, "N3": {"Vzz_1e21_V_per_m2": 11.3, "asymmetry": 0.87, "Vzz_axis": "at 64° to its shortest bond (to C)", "isotope": "14N", "quadrupole_coupling_size_MHz": 5.57, "highest_NQR_line_MHz": 5.38}, "N4": {"Vzz_1e21_V_per_m2": -10.8, "asymmetry": 0.73, "Vzz_axis": "at 29° to its shortest bond (to C)", "isotope": "14N", "quadrupole_coupling_size_MHz": 5.34, "highest_NQR_line_MHz": 4.99}, "N5": {"Vzz_1e21_V_per_m2": -7.82, "asymmetry": 0.12, "Vzz_axis": "at 46° to its shortest bond (to C)", "isotope": "14N", "quadrupole_coupling_size_MHz": 3.87, "highest_NQR_line_MHz": 3.01}, "N6": {"Vzz_1e21_V_per_m2": -10.9, "asymmetry": 0.75, "Vzz_axis": "at 29° to its shortest bond (to C)", "isotope": "14N", "quadrupole_coupling_size_MHz": 5.38, "highest_NQR_line_MHz": 5.05}}}, "structure": {"cell": {"a": 9.301, "b": 8.445, "c": 12.179, "beta": 128.61}, "sites": [["C", "4e", 0.0443, 0.0404, 0.4716], ["C", "4e", 0.2011, 0.6504, 0.9224], ["C", "4e", 0.3076, 0.5332, 0.7859], ["C", "4e", 0.3211, 0.6341, 0.8878], ["C", "4e", 0.3751, 0.083, 0.1742], ["H", "4e", 0.0288, 0.6484, 0.0853], ["H", "4e", 0.1878, 0.0693, 0.5566], ["H", "4e", 0.4317, 0.1312, 0.126], ["O", "4e", 0.0976, 0.1701, 0.8336], ["O", "4e", 0.2064, 0.1312, 0.1221], ["O", "4e", 0.2398, 0.504, 0.2995], ["O", "4e", 0.433, 0.701, 0.5555], ["N", "4e", 0.0462, 0.5639, 0.8772], ["N", "4e", 0.1078, 0.0777, 0.7617], ["N", "4e", 0.1612, 0.053, 0.1972], ["N", "4e", 0.2715, 0.7524, 0.0246], ["N", "4e", 0.446, 0.5178, 0.776], ["N", "4e", 0.4625, 0.727, 0.9708]], "relaxed_in": "r²SCAN+rVV10", "starting_structure": "a measured one from the Crystallography Open Database"}, "ground_state": {"method": "r²SCAN+rVV10", "program": "dft", "energy_above_hull_meV_per_atom": 649, "magnetic_order": "none"}, "notes_on_the_results": {"notes": ["By Löwdin's projections, N1's p orbital along the axis of Vzz holds 1.65 electrons, and the two across it 1.11 each on average; N3's p orbital along the axis of Vzz holds 0.85 electrons, and the two across it 1.37 each on average; N6's p orbital along the axis of Vzz holds 1.50 electrons, and the two across it 1.02 each on average. These counts move charge from anions to cations, so they compare only between sites with like neighbours, and to about 0.03 electron. In our tests such counts followed large changes of a gradient, but not always those of about 10%.", "Where the asymmetry is near 1, Vzz's sign and axis say little.", "The remaining notes are on the crystal's structure and ground state.", "Its volume ends 7% smaller than in the measured structure from which it began. The calculation leaves out thermal and zero-point expansion."]}, "run_times": {"this_property": ["r²SCAN+rVV10 single point with electric field gradients (72 atoms, 54 k-points): 34 s on 16 vCPUs (Intel Xeon).", "r²SCAN+rVV10 single point (72 atoms, 54 k-points): 78 s on 16 vCPUs (Intel Xeon).", "Together these used 30 vCPU-minutes."]}}